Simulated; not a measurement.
{"formula": "La3Cu3Au", "space_group": "Imm2", "property": "plasma frequency and Fermi velocity", "method": {"name": "r²SCAN", "program": "The DFT code and BoltzTraP2 26.3.1", "known_error": "In our tests on 28 metals, its plasma frequencies missed the measured ones by 13% in the median and were mostly too high, most of all in the magnets Fe and FeSn, at 1.7 and 2.6 times the measured."}, "notes": ["BoltzTraP2 interpolated the bands from 534 irreducible k-points. The sums over the Fermi surface are at 300 K, without spin–orbit coupling. The plasma frequency is Drude's, unscreened. All electrons are taken to have one mean free path λ, which isn't calculated. Correlations that make electrons heavier are left out.", "These are the figures of the magnetic order that is given, and can change much with that order."], "caution": "The crystal's structure or ground state is in some doubt; see the notes after the results.", "values": {"plasma_frequency_eV": 3.05, "rms_fermi_velocity_1e5_m_per_s": 3.42, "resistivity_times_mean_free_path_1e-16_ohm_m2": 19.5, "lowest_plasma_frequency_eV": 2.73, "highest_plasma_frequency_eV": 3.52, "resistivity_times_mean_free_path_along_best_axis_1e-16_ohm_m2": 15.7, "resistivity_times_mean_free_path_along_worst_axis_1e-16_ohm_m2": 23.1, "spin_polarisation_of_current_percent": -21}, "structure": {"cell": {"a": 3.914, "b": 4.326, "c": 19.998}, "sites": [["La", "2a", 0, 0, 0], ["La", "2a", 0, 0, 0.3695], ["La", "2b", 0, 0.5, 0.1804], ["Cu", "2a", 0, 0, 0.551], ["Cu", "2a", 0, 0, 0.8243], ["Cu", "2b", 0, 0.5, 0.6146], ["Au", "2b", 0, 0.5, 0.7461]], "relaxed_in": "r²SCAN", "starting_structure": "a calculated one from the Alexandria database"}, "ground_state": {"method": "r²SCAN", "program": "dft", "energy_above_hull_meV_per_atom": 51, "magnetic_order": "ferromagnetic", "kind_of_order_is_decided_in_this_method": false}, "notes_on_the_results": {"notes": ["The plasma frequency is 3.52 eV along b, 2.85 along a and 2.73 along c, with a root mean square of 3.05.", "The resistivity times λ is 15.7 × 10⁻¹⁶ Ω m² along b, 21.4 along a and 23.1 along c, with a harmonic mean of 19.5.", "The mean plasma frequency is 1.92 eV for the majority spin and 2.37 eV for the minority spin, which add in squares. In these sums the two spins have 0.31 and 0.42 states per eV and atom, with root-mean-square velocities of 3.31 and 3.51 × 10⁵ m/s. With one relaxation time, the current's spin polarisation is 21%, in favour of the minority spin.", "The remaining notes are on the crystal's structure and ground state.", "The magnetic order is undecided, since a rougher run with opposed spins, which are slight within the atomic spheres, ended near or below parallel spins and wasn't followed up. DFT often gives a metal weak moments that the real one lacks, so this one's may not be real."]}, "run_times": {"this_property": ["r²SCAN single point with band energies, 5 runs (7 atoms, 560 k-points, spin-polarised): from 30 s (bands at 82 k-points) to 69 s (bands at 534 k-points) on 16 vCPUs (AMD EPYC), summing to 4.5 min.", "BoltzTraP2, band interpolation and Boltzmann transport, 3 runs (7 atoms): from 5 s (11 bands, 82 irreducible k-points) to 6 s (12 bands, 534 irreducible k-points) on 4 vCPUs (AMD EPYC), summing to 17 s.", "Together these used 72 vCPU-minutes."]}}